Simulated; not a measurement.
{"formula": "MgCuAg", "space_group": "P4/nmm", "property": "optical response and colour of a metal", "method": {"name": "r²SCAN", "program": "dft", "known_error": "In our tests on 21 metals, its reflectance near 633 nm missed the measured one by 4 percentage points in the median, but by 19 to 28 in copper, TiN and AuAl₂, and in an earlier test by 38 in VN."}, "notes": ["The spectrum is that of independent particles, without local fields or spin–orbit coupling. The free electrons' damping isn't calculated, but taken as 0.1 eV. The transitions between bands are smeared by 0.1 eV, and their lifetimes, which would smooth peaks and dips, are left out.", "A reflectance is a flat surface's at normal incidence, and the colour is that of its mirror reflection in daylight. They and ε are means over polarisations. The film is free-standing and has that mean ε, and the sunlight is AM1.5G. The sphere is far smaller than the wavelength, and a value for a range is a mean over photon energy.", "r²SCAN puts the filled d bands of Cu and Ag too high, so any transitions from them begin too low, in a true metal by some tenths of an eV.", "The lowest plasmon is taken as the first energy at which ε₁ rises through zero with an ε₂ under 2, or under 5 if that zero is sharp. The strongest peak of energy loss can lie far higher. Over 8 eV ε₁ often grazes zero, so the plasmon can be many eV wide, and another zero could have counted. Its energy hasn't been tested against measurement."], "structure": {"origin_choice": 2, "cell": {"a": 3.096, "c": 9.893}, "sites": [["Mg", "2c", 0.25, 0.25, 0.2209], ["Cu", "2c", 0.25, 0.25, 0.9413], ["Ag", "2c", 0.25, 0.25, 0.5946]], "relaxed_in": "r²SCAN", "starting_structure": "a calculated one from the Alexandria database"}, "values": {"unscreened_plasma_energy_of_free_electrons_eV": 7.92, "least_unscreened_plasma_energy_over_polarisations_eV": 7.77, "polarisation_of_plasmon_and_onset": "none, as they are those of the mean ε", "lowest_plasmon_eV": 9.55, "interband_onset_eV": null, "reflectance_percent": {"450 nm": 59, "550 nm": 68, "633 nm": 87, "650 nm": 89}, "permittivity_at_633_nm": {"ε1": -14, "ε2": 4.0}, "interband_ε2": {"0.5 eV": 90, "0.75 eV": 31, "1 eV": 17, "1.25 eV": 9.2, "1.5 eV": 4.6, "2 eV": 3.5, "3 eV": 7.9, "5 eV": 3.6}, "plasmonic_quality_−ε1/ε2_at_633_nm": 3.4, "colour_CIELAB": {"L*": 87, "a*": 8, "b*": 10, "C*": 13}, "sunlight_absorbed_by_an_opaque_piece_percent": 17, "daylight_through_a_10_nm_film_percent": 46, "width_of_hyperbolic_range_eV": 0.0, "absorption_of_a_small_sphere_in_water_um2_per_um3": {"400 to 700 nm": 25, "700 to 1350 nm": 1.0}, "mean_interband_ε2_from_800_to_2500_nm": 24}, "ground_state": {"method": "r²SCAN", "program": "dft", "energy_above_hull_meV_per_atom": 66, "magnetic_order": "none"}, "notes_on_the_results": {"notes": ["The free electrons' plasma energy is 7.92 eV (8.0 across c and 7.8 along c). With the transitions between bands, the lowest plasmon lies at 9.55 eV, where the mean ε₁ rises through zero and ε₂, with the free electrons' part, is 1.5.", "Up to 8 eV, the mean ε₂ of the transitions between bands has a local peak of 8.3 at 2.8 eV. It is already over 1 at 0.3 eV, the lowest energy that is looked at, so no onset is given. A clear window, in which it stays under 1 just above the plasmon, is looked for only where the plasmon lies under 5 eV.", "The absorption of a small sphere of it in water has no strong, clear peak between 0.5 and 5 eV, but rises to 135 μm² per μm³ by 5 eV. The sphere's plasmon needs ε₁ near −3.5 and a small ε₂."]}, "run_times": {"this_property": ["r²SCAN single point with independent-particle optics (6 atoms, 588 k-points, 147-point k-mesh for the optics, 80 bands, k·p interpolation between the k-points): 28 s on 4 vCPUs (AMD EPYC)."]}}